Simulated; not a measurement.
{"formula": "WCr3Ni12", "space_group": "P4/mmm", "property": "relaxed structure and formation energy", "method": {"name": "r²SCAN", "program": "dft", "known_error": "On magnetic metals in our tests, it missed measured formation enthalpies by 0.08 eV per atom and volumes by 2% on average. Its competing phases and elements may have used any of our builds. Put on one zero, their energies agreed within 0.13 meV per atom in nine of ten, but about one magnetic run in fifty ended in another state."}, "notes": ["A learned potential took the relaxation's first steps, and DFT finished it. No distortion of lower symmetry was looked for, except any that an order of spins or orbitals brings, so the crystal may be unstable against one.", "The values with spin–orbit coupling rest on a further run, with no atom moved and the spins started along c. All the others leave it out.", "The hull is built from a list of measured and predicted phases of these elements, in the same method. Most of those were relaxed by a learned potential and then loosely by DFT, which in a few left the potential's cell as it was.", "In our tests the cohesive energies of 22 transition metals missed by 0.4 eV per atom on average, and a compound carries its elements' errors in proportion.", "The states at the Fermi level are averaged over about 0.1 eV.", "A label such as Cr1 counts that element's sites, in the structure's order.", "The formation energy is relative to bcc W, antiferromagnetic bcc Cr and ferromagnetic fcc Ni.", "Our list of phases has no other structure of this formula, so none was compared.", "r²SCAN puts the magnetic metals Cr, Fe and Co too low in energy beside many of their compounds, so one that has been made can seem unstable, most of all where that element is among its competing phases. In our tests, the formation energies of CoSb, Co₂P, Zr₂Co, HfCo₂, FeGe, FeSi and Cr₃Si lay about 0.1 to 0.2 eV per atom above measured ones, but those of Pt's alloys with Cr or Fe (CrPt₃, FePt, FePt₃ and Fe₃Pt) lay about as far below.", "r²SCAN can give a metal moments that are too large, or that the real one lacks, and can choose the wrong order."], "structure": {"cell": {"a": 3.559, "c": 14.175}, "sites": [["W", "1a", 0, 0, 0], ["Cr", "1b", 0, 0, 0.5], ["Cr", "2g", 0, 0, 0.2562], ["Ni", "1c", 0.5, 0.5, 0], ["Ni", "1d", 0.5, 0.5, 0.5], ["Ni", "2h", 0.5, 0.5, 0.2503], ["Ni", "4i", 0, 0.5, 0.1244], ["Ni", "4i", 0, 0.5, 0.3767]], "relaxed_in": "r²SCAN", "before_relaxation": {"source": "a calculated one from the Alexandria database", "space_group": "P4/mmm", "cell": {"a": 3.583, "c": 14.335}, "sites": [["W", "1a", 0, 0, 0], ["Cr", "1b", 0, 0, 0.5], ["Cr", "2g", 0, 0, 0.2567], ["Ni", "1c", 0.5, 0.5, 0], ["Ni", "1d", 0.5, 0.5, 0.5], ["Ni", "2h", 0.5, 0.5, 0.2508], ["Ni", "4i", 0, 0.5, 0.1255], ["Ni", "4i", 0, 0.5, 0.3768]]}}, "values": {"formation_energy_eV_per_atom": 0.017, "energy_above_hull_meV_per_atom": 36, "cohesive_energy_eV_per_atom": 4.62, "band_gap_eV": 0.0, "states_at_fermi_level_per_eV_per_atom": 0.82, "unenhanced_sommerfeld_coefficient_mJ_per_K2_per_mol_of_atoms": 1.94, "density_g_per_cm3": 9.66, "volume_Å3_per_atom": 11.22, "magnetic_order": "ferromagnetic", "kind_of_order_is_decided_in_this_method": true, "net_moment_μB_per_formula_unit": 8.51, "formation_energy_with_spin_orbit_eV_per_atom": 0.017, "band_gap_with_spin_orbit_eV": 0.0, "states_at_fermi_level_with_spin_orbit_per_eV_per_atom": 0.82, "dimensions_of_bonding": 3, "is_polar": false, "nearest_neighbours_Å": {"Cr–Ni": 2.47, "Ni–Ni": 2.49, "W–Ni": 2.51}, "neighbours": {"W": "12 Ni (8 at 2.51 and 4 at 2.52 Å) [cuboctahedron]", "Cr1 and Cr2": "12 Ni at 2.47 to 2.58 Å [cuboctahedron]", "Ni1": "8 Ni at 2.51 Å and 4 W at 2.52 Å [cuboctahedron]", "Ni2": "8 Ni at 2.49 Å and 4 Cr at 2.52 Å [cuboctahedron]", "Ni3": "4 Cr at 2.52 Å and 8 Ni (4 at 2.52 and 4 at 2.53 Å) [cuboctahedron]", "Ni4": "2 W at 2.51 Å, 8 Ni (2 at 2.51 and 6 at 2.52 Å) and 2 Cr at 2.58 Å [cuboctahedron]", "Ni5": "4 Cr (2 at 2.47 and 2 at 2.49 Å) and 8 Ni (2 at 2.49, 4 at 2.52 and 2 at 2.53 Å) [cuboctahedron]"}, "shortest_distances_of_other_pairs_Å": {"Cr–Cr": 3.46, "W–W": 3.56, "W–Cr": 3.63}, "lowest_mixture_of_other_formulas": [{"formula": "Ni", "share_of_atoms": 0.5}, {"formula": "WNi4", "space_group": "I4/m", "share_of_atoms": 0.312, "formation_energy_eV_per_atom": -0.061, "structure_is_from": "the Materials Project"}, {"formula": "Cr", "share_of_atoms": 0.188}], "energy_above_that_mixture_meV_per_atom": 36}, "run_times": {"relaxation_and_ground_state": ["The learned potential PET-OMat, first guess at the structure, which DFT may not use (16 atoms): 8 s on 4 vCPUs (AMD EPYC).", "r²SCAN single point, 4 runs (16 atoms): from 26 s (256 k-points, light settings) to 47 s (256 k-points, spin-polarised, light settings) on 4 vCPUs (Intel Xeon), summing to 2.4 min.", "r²SCAN single point, 14 runs (spin-polarised): from 15 s (32 atoms, 128 k-points, light settings) to 99 s (32 atoms, 676 k-points) on 16 vCPUs, summing to 11 min.", "r²SCAN relaxation (16 atoms, 256 k-points, spin-polarised, 5 steps): 51 s on 16 vCPUs (Intel Xeon).", "r²SCAN single point with band energies (16 atoms, 1,352 k-points, bands at 141 k-points, spin-polarised): 1.8 min on 16 vCPUs (Intel Xeon).", "r²SCAN single point with density of states (16 atoms, 98 k-points, 784-point k-mesh for the density of states, spin-polarised): 16 s on 16 vCPUs (Intel Xeon).", "r²SCAN+SOC single point with density of states (16 atoms, 98 k-points, 784-point k-mesh for the density of states): 48 s on 16 vCPUs (AMD EPYC).", "Together these used 4.0 vCPU-hours."]}}